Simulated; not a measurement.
{"title": "Electromigration: the electrons' wind on Si as it jumps into a vacancy of CaSi", "method": "Plane-wave PAW DFT, at 570 eV with a Fermi–Dirac smearing of 0.1 eV and no spin–orbit coupling, in a cell of 128 sites at the cold lattice. r²SCAN relaxed this named jump's ends, from shaken starts, and its path, by a nudged elastic band of five images that also tried three routes to the side, and searched its start and top for lower electronic states. Other routes through the crystal weren't searched here. On a spline through that band, and with no further relaxation, 15 images (half of them by symmetry) gave self-consistent Hamiltonians on 3×3×3 k-points, which the program projected on s, p and d orbitals on 2×2×2. The highest energy is that of a parabola through the top three. The wind is from our own script, and not from that program. It sets each Hamiltonian into the infinite crystal, solves for the scattered waves at the Fermi level (broadened by 0.06 eV) to all orders, fills them as a current would with one relaxation time for all, and sums their work on the atom and its yielding neighbours. Between images it interpolates the Hamiltonians by a cubic, and takes more points of that wherever the force peaks. PBEsol, RPBE and LAK take the same path, scaled to each one's own volume of the crystal, and start from the same spin state. This is a jump in the bulk, whereas atoms in a thin line mostly move along its boundaries and faces. LAK's energies aren't given.", "our tests": "From cells of 64 sites to ones of 108 or 125, r²SCAN's K changed by 1 to 11% for the own atoms of Al, Cu and Mo, by 9 µΩ·cm (over half of a value near zero) for Rh's, and by 40% for Ni in NiAl. From about 100 sites to twice as many, it changed by 7% for that jump and by 4% for one of Al in CuAl2. Twice as many images changed it by 2% or less for Mn in Cu and Nb in Al3Nb, by 3 and 12 µΩ·cm (17% and nearly all, of values near zero) for Ir in IrAl and Rh in RhSi, and by 6 to 48% for Co in Cu, Rh, Ir, W and Co2Si, whose electronic state seems to switch on the way. A band of 11 images changed it by at most 5% in five crooked jumps, and twice the broadening raised Mo's by 11%. On unrelaxed jumps in PBEsol, a rough second route through the program's own linear response gave the force at the top within about 15% in Cu and Al and 35% in Mo. The single relaxation time is untested, and matters most where electrons and holes nearly cancel.", "lab check": "This method missed its lab check. Against 14 firmly measured effective charges times resistivities, nearly all in noble or simple metals, the main method had the wrong sign in 1 (sodium, whose cold cell distorted), and erred by a factor of 1.7 on average, with a wrong sign counted as tenfold. Against 14 less certain ones it had the wrong sign in 4, and the factor was 3.3. In transition metals its sign was wrong in 3 of 4. Most measurements include the direct force, and laboratories differ severalfold. We found none for Ru, Mo, Rh, Ir, W or a compound.", "host": {"formula": "CaSi", "structure": "CrB type", "space group": "Cmcm (63)", "a, b and c in r²SCAN, Å": [4.542, 10.705, 3.899]}, "jump": {"sites": "from the Si site to another", "length, Å": 3.9, "in units of a, b and c": [0.0, 0.0, -1.0], "its path, in r²SCAN": "With its copies this jump leads only along chains."}, "result": {"about": "K is the current's work over the whole jump, divided by the jump's length, the charge e and the current density. It's negative where the atom is pushed along the electrons' flow, towards the anode, and K over the metal's resistivity is the wind's part of this jump's effective charge Z*. The field's direct force isn't in it. An element's measured Z* combines all the jumps that carry it through the crystal, and a solute's also has the flow of vacancies around it.", "the wind's coefficient K, in µΩ·cm, for a current along the jump": {"r²SCAN": -412, "PBEsol": -310, "RPBE": -364, "LAK": -488}, "K with the Fermi level 0.05 eV lower and higher, in r²SCAN": [-366, -411], "direction": "As calculated, with the current along the jump, the wind pushes it along the electrons' flow in each method, and their range is 45% of their mean.", "the size of its mean force at 10 MA/cm², in r²SCAN, eV/µm": 0.41, "the highest energy over the start, with no current, eV": {"r²SCAN": 2.17, "PBEsol": 2.27, "RPBE": 1.99}, "rates": {"about": "The common logarithm of (kT/h) exp(−E/kT), per second, for this jump once the vacancy is there, with the highest energy as E. The prefactor is assumed, so it may be a power of ten or two off. In our tests, larger cells changed such barriers by up to 7%, or by up to about 2.5 powers of ten at 105 °C.", "105 °C": {"r²SCAN": -16.0, "PBEsol": -17.4, "RPBE": -13.6}, "400 °C": {"r²SCAN": -3.1, "PBEsol": -3.8, "RPBE": -1.8}}}, "along the path, in r²SCAN": {"the atom's progress along the jump at each image, Å": [-0.06, 0.15, 0.38, 0.65, 0.96, 1.28, 1.61, 1.95, 2.28, 2.62, 2.94, 3.24, 3.52, 3.75, 3.96], "energy at each image, eV": [0.0, 0.17, 0.58, 1.1, 1.52, 1.85, 2.08, 2.17, 2.08, 1.85, 1.52, 1.1, 0.58, 0.17, 0.0], "K in each stretch between images, µΩ·cm": [-220, -562, -968, -526, -254, -183, -173, -172, -183, -253, -526, -968, -565, -219], "its nearest atoms in r²SCAN, Å": {"at the start": ["2 Si at 2.40"], "at the top": ["1 Si at 2.30"]}, "the whole defect's resistivity, µΩ·cm per at.%": {"by our script, with Ziman's formula, along the jump": {"at the start": 42.1, "at the middle image": 33.7}, "at the start, as a mean over directions": {"by that formula": 70.2, "by the program's own solver, in r²SCAN": 57.2}}}, "series": ["The electrons' wind on the host atoms in conductors for wiring"], "structures, in r²SCAN": {"crystal": {"primitive vectors, Å": [[0.0, 0.0, -3.899], [-4.5422, 0.0, 0.0], [-2.2711, 5.3524, 0.0]], "atoms, Å": ["Ca -2.2711 3.8699 -2.9242", "Ca -4.5422 1.4825 -0.9747", "Si -2.2711 0.7349 -2.9242", "Si -4.5422 4.6175 -0.9747"], "supercell, in primitive vectors": [[4, 0, 0], [-2, -1, -2], [-2, 3, -2]]}, "the jump's two sites, Å": [[-2.2711, 0.7349, -2.9242], [-2.2711, 0.7349, -6.8232]], "the atom and its nearest at the start, from its first site": ["Si 0.001 -0.017 0.062", "Si -0.001 -1.399 -1.898", "Si 0 -1.452 1.99", "Ca 2.27 0.749 1.963", "Ca -2.27 0.749 1.962", "Ca 2.255 0.737 -1.885", "Ca -2.254 0.737 -1.885", "Ca 2.238 -2.216 0.001", "Ca -2.239 -2.216 0.001", "Ca 0 3.133 0.019", "Si 0.001 0.001 3.901", "Si -4.538 -0.005 0.007", "Si 4.54 -0.005 0.007", "Si 2.273 3.885 1.954", "Si -2.275 3.885 1.954", "Si 2.258 3.866 -1.945", "Si -2.26 3.866 -1.946"], "the atom and its nearest at the top, from its first site": ["Si 0.002 0.382 -1.949", "Si -0.001 -1.917 -1.95", "Ca 2.7 0.985 -1.95", "Ca -2.697 0.983 -1.949", "Ca 0 3.055 -0.144", "Ca 0 3.055 -3.754", "Ca 2.174 -2.154 -0.015", "Ca 2.174 -2.154 -3.884", "Ca -2.175 -2.155 -0.014", "Ca -2.175 -2.155 -3.885", "Si 2.304 3.979 -1.95", "Si -2.305 3.979 -1.949", "Si -0.001 -1.43 1.995", "Si -0.001 -1.43 -5.894", "Ca 2.231 0.724 1.948", "Ca 2.231 0.724 -5.847", "Ca -2.231 0.723 1.948", "Ca -2.231 0.724 -5.847", "Si 4.576 -1.486 -1.949", "Si -4.576 -1.486 -1.95"]}, "run_times": ["r²SCAN relaxation of the perfect crystal (4 atoms): 26 s on 8 vCPUs (AMD EPYC).", "r²SCAN relaxations and nudged elastic band in the DFT code (127 atoms): 4,529 s on 16 vCPUs (AMD EPYC).", "r²SCAN single points along a jump, with their models in local orbitals, in the DFT code (127 atoms): 6,277 s on 32 vCPUs (AMD EPYC 9755).", "PBEsol stresses of the perfect crystal, for its volume, in the DFT code (4 atoms): 43 s on 8 vCPUs (AMD EPYC).", "PBEsol single points along a jump, with their models in local orbitals, in the DFT code (127 atoms): 6,128 s on 32 vCPUs (AMD EPYC 9755).", "RPBE stresses of the perfect crystal, for its volume, in the DFT code (4 atoms): 46 s on 8 vCPUs (AMD EPYC).", "RPBE single points along a jump, with their models in local orbitals, in the DFT code (127 atoms): 3,061 s on 32 vCPUs (AMD EPYC).", "LAK stresses of the perfect crystal, for its volume, in the DFT code (4 atoms): 44 s on 8 vCPUs (AMD EPYC).", "LAK single points along a jump, with their models in local orbitals, in the DFT code (127 atoms): 2,235 s on 32 vCPUs (AMD EPYC).", "r²SCAN residual resistivity in the DFT code (127 atoms): 176 s on 16 vCPUs (AMD EPYC)."]}